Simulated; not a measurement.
{"title": "Diffusion of Mg through Ni₂Al₃, by Ni vacancies", "series": ["Guests in Ni₂Al₃, on the Ni site", "Mg in intermetallic compounds, on a host atom's site"], "method": "Plane-wave PAW DFT in our DFT code, in a neutral periodic cell of the ideal crystal, of fixed size, at 0 K, with no zero-point energy or spin–orbit coupling. The learned potential PET-MAD-S 1.6 proposed starting structures, and gives none of the values. r²SCAN relaxed them with quicker settings: a 2×2×2 k-mesh, a smearing of 0.2 eV, coarser grids, larger cores for a host's late metals, and plane waves that fade out around 390 eV. r²SCAN's energies are single points at those structures, on a 6×6×6 mesh (interpolated from a coarser one) with that cutoff at 510 eV and a search for lower electronic and magnetic states, and are extrapolated from a smearing of 0.1 eV to none. PBEsol, RPBE and optB86b-vdW gave single points on the coarse mesh, with spin only where r²SCAN has moments and with those structures stretched to each one's own lattice, and take r²SCAN's correction for the mesh.", "search": "The potential found 34 forms and tried 119 paths between them. r²SCAN then made 17 relaxations, screened the saddles that could matter by single points, and made 5 climbing-image elastic bands, from bent starts. No saddle's vibrations were calculated. The search allows one vacancy, within 5.8 Å of the guest, and at most one host atom on a wrong site, so it leaves out clusters of vacancies. This is diffusion through the perfect lattice, while in a real film grain boundaries are often much faster.", "definitions": "The migration barrier is the highest saddle of the lowest path found on which the guest can travel without end, over the defect's lowest form. The pair has to travel as a whole, so the vacancy must also get round the guest, or leave it and come back. A binding energy is positive where the two attract. The activation energies are the highest saddle over the lone guest on its site, with and without the cost of making the vacancy, and hold at low temperature while few guests are paired. But where a vacancy costs less than the binding energy, most guests on these sites are paired in equilibrium, so the one with equilibrium vacancies counts from the pair, and equals the migration barrier. Clusters aren't allowed for. A guest that prefers another sort of site has to pay that difference too. A removed host atom goes to a reservoir at either of two limits. Each is where the host meets that pure element (face-centred cubic Ni; face-centred cubic Al) or, if that comes first, where the other element's vacancies cost nothing. Each method has its own limits, which are named as in r²SCAN. These are outer bounds, which ignore antisites, the host's other compounds and any that the guest would form. A relaxation volume is by how much the defect would swell the crystal at a fixed shape (which the bulk modulus also assumes), and directions are on the conventional cell's three axes.", "known_errors": "Against measurements, the main method's activation energies with equilibrium vacancies, taken at a pure element's chemical potential or midway between the two and not at these records' narrower limits, were 51% off on average (2.25 eV, and at worst 101% too high, for Mo in MoSi₂) for 10 cases in TiC, ZrC, NbC, NiAl, MoSi₂, TiSi₂, CoSi₂ and TiN, and 9 were too high. That misses our mark for the values. The other functionals erred alike. The cell's size and the search's limits explain a part. The rest, which wasn't tested, is probably that real samples are off stoichiometry, and diffuse by clusters of defects or along boundaries. So diffusion in a real film may be many decades faster. The barrier wasn't checked apart from the other terms. In tests, a final mesh 1.6 times as dense moved 9 barriers by 0.01 eV on average (0.4% of their size, and 0.03 eV at most), and 21 vacancies' formation energies by 0.03 eV on average (1.4% of their size, and 0.13 eV at most). Cells of twice the size moved 14 barriers by 0.09 eV on average (3.0% of their size, and 0.39 eV at most), and 12 vacancies' formation energies by 0.07 eV on average (2.3% of their size, and 0.29 eV at most). VASP in our DFT code's place moved 7 barriers by 0.01 eV on average (0.3% of their size, and 0.02 eV at most), and 4 vacancies' formation energies by 0.01 eV on average (0.3% of their size, and 0.02 eV at most). The search can miss a lower path or form. Of 53 routes that a test searched again, twice as hard and with other potentials, 4 ended with a saddle or a resting form over 0.1 eV lower, and 2 with one that much higher, by up to 23% of the barrier. Binding energies are less sure in proportion. The denser mesh moved 7 of them by 0.03 eV on average (9% of their size, and 0.06 eV at most), and the larger cells moved 10 by 0.04 eV (10%, and 0.14 eV at most).", "doubts": ["Some of these results are doubtful; see the notes after them."], "host": {"name": "Ni₂Al₃", "structure": "Ni₂Al₃ type", "space_group": "P-3m1 (164)", "r²SCAN lattice constants, Å": [4.005, 4.005, 4.869], "r²SCAN bulk modulus, GPa": 145, "supercell": "90 sites, at least 11.96 Å from their images", "formation energy, eV per atom": {"r²SCAN": -0.64, "PBEsol": -0.62, "RPBE": -0.6, "optB86b-vdW": -0.62}, "r²SCAN mean Bader charges, e": {"Ni": -2.75, "Al": 1.83}, "r²SCAN chemical potentials, in eV from the pure elements'": {"Ni-rich": {"Ni": 0.0, "Al": -1.06}, "Al-rich": {"Ni": -1.6, "Al": 0.0}}}, "values": {"migration barrier, eV": {"r²SCAN": 2.42, "PBEsol": 2.36, "RPBE": 2.15, "optB86b-vdW": 2.23}, "vacancy's formation energy, eV": {"against pure Ni": {"r²SCAN": 2.1, "PBEsol": 2.05, "RPBE": 1.93, "optB86b-vdW": 1.96}, "Ni-rich": {"r²SCAN": 2.1, "PBEsol": 2.05, "RPBE": 1.93, "optB86b-vdW": 1.96}, "Al-rich": {"r²SCAN": 0.5, "PBEsol": 0.5, "RPBE": 0.44, "optB86b-vdW": 0.42}}, "activation energy with equilibrium vacancies, eV": {"Ni-rich": {"r²SCAN": 4.03, "PBEsol": 3.93, "RPBE": 3.58, "optB86b-vdW": 3.75}, "Al-rich": {"r²SCAN": 2.43, "PBEsol": 2.38, "RPBE": 2.15, "optB86b-vdW": 2.23}}, "binding energy of the lowest pair, eV": {"r²SCAN": 0.49, "PBEsol": 0.48, "RPBE": 0.49, "optB86b-vdW": 0.44}, "activation energy at a fixed concentration of vacancies, eV": {"r²SCAN": 1.93, "PBEsol": 1.88, "RPBE": 1.65, "optB86b-vdW": 1.79}, "r²SCAN binding energy of a pair 5.77 Å apart, partly with the quicker settings, eV": -0.03, "the path's highest hop that moves the guest": {"in which": "the guest moves 2.49 Å, an atom of Al moves 2.26 Å and an atom of Al moves 2.26 Å", "its top over the lowest pair, eV": {"r²SCAN": 1.49, "PBEsol": 1.52, "RPBE": 1.39, "optB86b-vdW": 1.45}}, "directions": "That barrier is for travel within the (0 0 1) plane or any equivalent. A vacancy that goes further than 5.8 Å from the guest wasn't tried, and might open more directions at that barrier.", "migration barrier in all three dimensions (an upper bound), eV": {"r²SCAN": 3.26, "PBEsol": 3.12, "RPBE": 2.92, "optB86b-vdW": 2.97}, "agreement": "r²SCAN, PBEsol, RPBE and optB86b-vdW put the migration barrier from 2.15 to 2.42 eV, a spread of 11% of r²SCAN's value."}, "rates": {"about": "Each is log₁₀ of a rate in s⁻¹, as ν exp(−E/kT) with that functional's energy. ν is 5.3 THz, the frequency in a sine-shaped well of the limiting hop's r²SCAN height, length and mass. That leaves out the entropy and the number of equivalent hops, which can add two or more decades, and an error of 0.1 eV is 0.75 decades at 400 °C.", "one pair's passages over the highest saddle": {"100 °C": {"r²SCAN": -19.9, "PBEsol": -19.1, "RPBE": -16.3, "optB86b-vdW": -17.4}, "400 °C": {"r²SCAN": -5.4, "PBEsol": -4.9, "RPBE": -3.4, "optB86b-vdW": -4.0}, "800 °C": {"r²SCAN": 1.4, "PBEsol": 1.6, "RPBE": 2.6, "optB86b-vdW": 2.2}}}, "the lowest form, in r²SCAN": {"form": "The guest is on a site of Al, 0.38 Å from its centre. Empty or shared site: Ni (2.1 Å from the guest). An atom of Al (2.7 Å from the guest) stands on a site of Ni.", "guest's nearest atoms' distances, Å": {"Al": [2.66, 2.76, 2.76, 2.76, 3.11, 3.11, 3.11], "Ni": [2.68, 2.68, 2.68]}, "guest's moment, μB": 0.0, "relaxation volume, Å³": 9.5, "atoms around the guest (x y z from it, Å)": "Al 0.00 0.00 2.66; Ni -1.97 -1.14 1.41; Ni 1.98 -1.14 1.41; Ni 0.00 2.28 1.42; Al -2.21 -1.28 -1.05; Al 2.21 -1.28 -1.05; Al 0.00 2.56 -1.05; Al 0.00 -2.44 1.93; Al -2.11 1.22 1.93; Al 2.11 1.22 1.93"}, "the highest saddle, in r²SCAN": {"on a hop in which": "an atom of Ni moves 2.68 Å", "that atom's nearest atoms' distances, Å": {"Al": [2.2, 2.21, 2.3, 2.31], "Mg": [2.79]}, "guest's nearest atoms' distances, Å": {"Al": [2.7, 2.71, 2.79, 2.8, 3.15, 3.15, 3.21], "Ni": [2.7, 2.76, 2.76, 2.79]}, "guest's moment, μB": 0.0, "relaxation volume, Å³": 15.8, "atoms around the guest (x y z from it, Å)": "Al 2.22 1.28 0.85; Ni 1.92 1.11 -1.56; Al -0.06 -0.04 -2.71; Ni -0.06 -2.32 -1.49; Ni -2.04 1.10 -1.49; Ni 0.90 0.52 2.59; Al -0.06 -2.63 0.95; Al -2.31 1.27 0.95; Al 2.04 -1.27 -2.03; Al -0.08 2.40 -2.03; Al -2.18 -1.26 -1.99"}, "path": {"about": "Energies here are r²SCAN's with the quicker settings, over form A, which is the lowest with the final ones. These hops can be repeated without end, and each round advances the guest by 2.0 Å along [1 0 0] on average.", "forms": {"A": {"energy, eV": 0.0, "form": "The guest is on a site of Al, 0.38 Å from its centre. Empty or shared site: Ni (2.1 Å from the guest). An atom of Al (2.7 Å from the guest) stands on a site of Ni."}, "B": {"energy, eV": 0.4, "form": "The guest is on a site of Al, 0.18 Å from its centre. Empty or shared site: Ni (4.3 Å from the guest). An atom of Al (2.5 Å from the guest) stands on a site of Ni."}}, "hops": [{"from": "A", "to": "B", "in which": "an atom of Ni moves 2.68 Å", "top, eV": 2.42}, {"from": "B", "to": "B", "in which": "the guest moves 2.49 Å, an atom of Al moves 2.26 Å and an atom of Al moves 2.26 Å", "top, eV": 1.5}, {"from": "B", "to": "A", "in which": "an atom of Ni moves 2.68 Å", "top, eV": 2.42}]}, "notes_on_the_results": {"doubts": ["A host atom's hop limits the path, and atoms can take wrong sites well under its top. Cycles with two host atoms on wrong sites weren't tried, so the barrier is an upper bound.", "The host's atoms are arranged otherwise in the lowest pair than round the lone vacancy. The other methods take r²SCAN's choice for each, which may itself make their binding energies differ."]}, "run_times": ["r²SCAN relaxation of the perfect supercell, in our DFT code (90 atoms): 26 s on 16 vCPUs (AMD EPYC).", "r²SCAN single points at the full cutoff, on the fine mesh with a search for lower electronic states, and on the coarse mesh, in our DFT code, 10 runs (89 to 90 atoms): 25 to 35 s each on one H100.", "single points in PBEsol, RPBE, optB86b-vdW, in our DFT code, 4 runs (89 to 90 atoms): 9 to 38 s each on one H100.", "relaxations of a reference crystal or molecule in each functional, in our DFT code, 8 runs (1 to 5 atoms): 6 to 34 s each on 8 vCPUs (AMD EPYC, Intel Xeon).", "a search for forms and paths with the learned potential PET-MAD-S 1.6, which only proposes structures (89 atoms): 2,316 s on 8 vCPUs (AMD EPYC).", "a stretch of the search for the lowest path, which is many r²SCAN relaxations and elastic bands, in our DFT code (89 atoms): 103 s on one H100.", "a search for single sites' forms with the learned potential PET-MAD-S 1.6, which only proposes structures, 2 runs (89 to 90 atoms): 93 to 301 s each on 4 vCPUs (AMD EPYC).", "r²SCAN relaxations of one site, in our DFT code, 2 runs (89 to 90 atoms): 32 to 50 s each on 8 vCPUs (AMD EPYC, Intel Xeon 6975P-C)."]}